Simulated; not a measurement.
{"material": "amorphous Al₈₀Mg₁₅Si₅ oxide", "family": "amorphous high-κ oxides", "design": {"base": "Al", "second": "Si", "second_percent": 5, "third": "Mg", "third_percent": 15, "fourth": null, "fourth_percent": 0, "nitrogen": 0}, "nominal_atomic_percent": {"Al": 32.65, "Mg": 6.12, "O": 59.18, "Si": 2.04}, "method": "One cell of this glass, which learned potentials quenched from the melt and DFT then relaxed. One cell's values scatter about the glass's. Springs kept the hot anions from pairing. So fast a quench leaves more disorder than a real glass has, and the composition may really crystallise or unmix. VASP then calculated the cells in r²SCAN+rVV10 at one k-point, without spin. A cell counts as relaxed if no force is over 0.15 eV/Å. A learned potential proposes how the ions follow a strain or a field, and directions in which it slides are pinned. That can leave one cell's modulus a fifth too high. The moduli are Voigt's averages, an upper bound. Neighbours are counted within 1.32 times the cation's usual distance to its three nearest anions, and their means are over the cations. The mean bond length averages each kind of bond's median. The formation energy is from the elements' crystals and molecules, whose runs had their own cutoff and k-meshes, with no correction. The electrons' responses are plain r²SCAN's. The spectrum is of independent electrons on a finer mesh, with the empty bands raised by HSE06's shift. Tauc's line is fitted where α is 30,000 to 200,000 per cm, and no gap is given where it ends well below the cells' lowest transitions. The index is at 633 nm, from ε∞ in a finite field, with that spectrum's dispersion.", "check_against_measurements": {"summary": "Against measurements on dense films and bulk glasses of oxides and oxynitrides, this method's mean error, and its root-mean-square error in a change, were: density 1% low and 5% (45 cases); Young's modulus 18% low and 21% (29 cases); index 1% high and 3% (34 cases); dielectric constant κ 3% low and 37% (76 cases); Tauc gap 13% low and 23% (31 cases, and 1 with no value). Over amorphous materials of all sorts, they were 1% high and 2% for 50 bond lengths, and 1% high and 13% for 53 coordination numbers. No formation energy or thermal conductivity was compared.", "properties": {"density": {"bar": "met", "least_change_taken_as_resolved": "12%"}, "Young's modulus": {"bar": "missed, with an error in a change of 21% (23% among films), against a bar of 11% and 64% for predicting no change", "least_change_taken_as_resolved": "26%"}, "refractive index": {"bar": "missed, with an error in a change of 4.1% among films, against a bar of 3.5% and 19% for predicting no change", "least_change_taken_as_resolved": "7%"}, "dielectric constant κ": {"bar": "missed, with an error in a change of 37% (45% among films), against a bar of 15% and 90% for predicting no change", "least_change_taken_as_resolved": "57%"}, "Tauc gap": {"bar": "missed, with an error in a change of 23%, against a bar of 9% and 39% for predicting no change", "least_change_taken_as_resolved": "26%"}, "mean bond length": {"bar": "missed, with an error in a change of 2.7% among films, against a bar of 2% and 22% for predicting no change", "least_change_taken_as_resolved": "4%"}, "mean coordination number": {"bar": "missed, with an error in a change of 13% (15% among films), against a bar of 10% and 69% for predicting no change", "least_change_taken_as_resolved": "17%"}}}, "atoms_in_the_cell": {"Al": 32, "Mg": 6, "O": 58, "Si": 2}, "density_g_per_cm3": 2.982, "youngs_modulus_gpa": 140.199, "mean_coordination": 4.55, "mean_bond_length_angstrom": 1.839, "formation_energy_ev_per_atom": -3.161, "static_dielectric_constant": 8.102, "refractive_index": 1.643, "tauc_gap_ev": 5.312, "bulk_modulus_gpa": 93.72, "shear_modulus_gpa": 56.049, "electronic_dielectric_constant": 2.658, "hse06_gap_between_levels_at_gamma_ev": 5.228, "failures": [], "structure_from_the_learned_potential": {"cubic_cell_side_angstrom": 10.357, "positions_angstrom": {"Al": [[2.223, 9.528, 2.083], [5.559, 9.285, 8.012], [0.922, 0.537, 4.481], [0.268, 8.859, 9.683], [8.349, 9.77, 7.446], [9.854, 6.943, 1.761], [8.586, 1.165, 5.235], [2.347, 6.586, 2.117], [8.249, 4.248, 2.553], [5.099, 8.094, 0.108], [6.392, 9.536, 5.02], [8.146, 7.485, 9.194], [6.152, 4.624, 5.421], [5.293, 1.523, 5.881], [1.538, 4.213, 7.714], [0.711, 5.919, 9.668], [3.302, 1.885, 3.237], [6.777, 1.666, 8.939], [6.983, 5.884, 1.018], [5.807, 8.492, 2.67], [4.194, 4.521, 3.124], [3.67, 4.064, 5.998], [5.522, 3.085, 0.945], [1.343, 7.859, 4.659], [1.322, 4.823, 4.472], [1.592, 1.003, 10.212], [4.091, 2.621, 8.726], [3.586, 5.224, 10.242], [9.451, 3.058, 0.048], [0.336, 2.728, 2.343], [4.431, 0.352, 0.38], [9.82, 6.562, 6.723]], "Mg": [[8.985, 8.636, 4.342], [3.519, 9.657, 5.283], [8.428, 4.703, 8.475], [5.752, 6.362, 8.224], [4.395, 7.016, 5.49], [3.031, 7.822, 8.034]], "O": [[6.499, 8.168, 9.255], [7.202, 5.823, 9.665], [2.06, 4.908, 6.116], [4.923, 7.822, 7.242], [6.86, 1.02, 5.073], [4.664, 3.859, 9.933], [5.872, 7.108, 1.511], [3.935, 1.099, 4.647], [9.722, 4.717, 10.057], [0.786, 0.346, 8.743], [2.648, 7.994, 5.946], [3.099, 8.084, 1.767], [1.374, 0.815, 6.141], [3.244, 0.621, 1.809], [2.04, 6.368, 3.85], [10.297, 7.898, 5.737], [9.889, 5.259, 5.413], [1.363, 7.613, 9.112], [5.499, 2.126, 7.791], [4.522, 2.916, 2.368], [6.992, 0.074, 8.316], [1.433, 1.716, 3.269], [3.232, 1.466, 9.754], [5.357, 9.482, 1.282], [7.642, 4.242, 6.583], [9.242, 0.845, 6.936], [2.906, 3.77, 4.128], [8.964, 2.824, 1.808], [5.165, 5.549, 4.143], [1.887, 9.504, 3.886], [2.145, 4.834, 9.351], [4.949, 5.304, 6.648], [7.732, 9.011, 6.035], [9.373, 7.675, 0.215], [4.303, 9.447, 9.362], [5.811, 1.563, 0.122], [9.608, 0.172, 4.261], [0.264, 5.528, 7.899], [0.284, 4.257, 3.142], [0.012, 7.857, 3.13], [9.385, 2.696, 5.094], [0.988, 6.248, 1.099], [5.14, 10.161, 6.438], [7.628, 4.367, 4.192], [4.952, 8.608, 4.269], [3.494, 5.301, 1.674], [8.312, 6.617, 7.624], [0.47, 2.784, 7.843], [1.1, 9.824, 0.693], [9.231, 8.869, 8.574], [0.669, 2.313, 0.588], [8.446, 5.92, 2.039], [6.68, 4.22, 1.578], [3.096, 3.198, 7.451], [5.146, 3.195, 5.37], [7.263, 8.961, 3.49], [4.246, 6.703, 9.623], [8.135, 2.694, 9.297]], "Si": [[8.744, 4.118, 5.387], [0.449, 1.241, 7.395]]}}, "structure_relaxed_by_dft": {"cubic_cell_side_angstrom": 10.354, "positions_angstrom": {"Al": [[2.223, 9.527, 2.08], [5.552, 9.282, 8.005], [0.924, 0.544, 4.47], [0.272, 8.859, 9.679], [8.347, 9.76, 7.441], [9.853, 6.937, 1.767], [8.584, 1.173, 5.231], [2.352, 6.583, 2.122], [8.257, 4.246, 2.56], [5.103, 8.089, 0.103], [6.384, 9.53, 5.021], [8.146, 7.488, 9.201], [6.149, 4.628, 5.424], [5.287, 1.522, 5.878], [1.542, 4.21, 7.712], [0.713, 5.913, 9.667], [3.305, 1.884, 3.23], [6.779, 1.658, 8.933], [6.984, 5.875, 1.02], [5.799, 8.48, 2.667], [4.203, 4.518, 3.122], [3.665, 4.056, 5.988], [5.53, 3.078, 0.945], [1.33, 7.864, 4.651], [1.322, 4.827, 4.472], [1.593, 1.005, 10.206], [4.092, 2.617, 8.719], [3.591, 5.215, 10.242], [9.449, 3.056, 0.048], [0.342, 2.739, 2.337], [4.432, 0.35, 0.382], [9.829, 6.568, 6.732]], "Mg": [[8.977, 8.64, 4.341], [3.514, 9.657, 5.278], [8.431, 4.707, 8.482], [5.751, 6.358, 8.217], [4.375, 7.012, 5.487], [3.021, 7.818, 8.027]], "O": [[6.496, 8.162, 9.248], [7.194, 5.816, 9.662], [2.054, 4.902, 6.113], [4.915, 7.816, 7.238], [6.86, 1.016, 5.077], [4.668, 3.85, 9.929], [5.871, 7.101, 1.506], [3.93, 1.101, 4.649], [9.723, 4.716, 10.058], [0.79, 0.347, 8.738], [2.636, 8.004, 5.942], [3.101, 8.082, 1.772], [1.373, 0.814, 6.133], [3.246, 0.62, 1.807], [2.042, 6.374, 3.854], [10.291, 7.906, 5.741], [9.887, 5.275, 5.415], [1.361, 7.605, 9.11], [5.501, 2.12, 7.783], [4.518, 2.914, 2.361], [6.985, 0.068, 8.304], [1.437, 1.727, 3.265], [3.233, 1.461, 9.746], [5.36, 9.477, 1.282], [7.636, 4.258, 6.592], [9.238, 0.837, 6.927], [2.914, 3.774, 4.126], [8.969, 2.825, 1.811], [5.162, 5.552, 4.148], [1.882, 9.506, 3.879], [2.152, 4.831, 9.347], [4.939, 5.299, 6.649], [7.723, 8.996, 6.034], [9.373, 7.668, 0.22], [4.305, 9.448, 9.363], [5.81, 1.557, 0.116], [9.606, 0.176, 4.261], [0.271, 5.525, 7.899], [0.279, 4.263, 3.148], [0.011, 7.853, 3.138], [9.378, 2.705, 5.106], [0.992, 6.246, 1.103], [5.134, 10.155, 6.431], [7.625, 4.381, 4.198], [4.944, 8.601, 4.268], [3.493, 5.294, 1.675], [8.322, 6.627, 7.632], [0.464, 2.788, 7.833], [1.106, 9.82, 0.687], [9.227, 8.883, 8.586], [0.671, 2.312, 0.587], [8.443, 5.92, 2.043], [6.686, 4.213, 1.579], [3.093, 3.19, 7.444], [5.153, 3.193, 5.366], [7.253, 8.953, 3.492], [4.243, 6.699, 9.622], [8.137, 2.686, 9.292]], "Si": [[8.742, 4.133, 5.396], [0.447, 1.242, 7.391]]}}, "run_times": ["melt and quench on the learned potential PET-MAD-S 1.6 (with VASP's single points, to correct its pressure), 6 runs (98 atoms): 4,483 to 6,555 s each on 4 vCPUs (AMD EPYC).", "r²SCAN+rVV10 relaxation in VASP, 6 runs (98 atoms): 171 to 435 s each on 16 vCPUs (AMD EPYC, Intel Xeon).", "r²SCAN response to a field in VASP, 4 runs (98 atoms): 378 to 953 s each on 16 vCPUs (AMD EPYC, Intel Xeon).", "r²SCAN+rVV10 force constants in VASP, 4 runs (98 atoms): 322 to 753 s each on 16 vCPUs (AMD EPYC, Intel Xeon).", "r²SCAN+rVV10 elastic constants in VASP, 5 runs (98 atoms): 548 to 1,049 s each on 16 vCPUs (AMD EPYC, Intel Xeon).", "HSE06 levels in VASP, 4 runs (98 atoms): 70 to 149 s each on 16 vCPUs (AMD EPYC, Intel Xeon).", "r²SCAN optical spectrum in VASP, 4 runs (98 atoms): 232 to 428 s each on 16 vCPUs (AMD EPYC, Intel Xeon).", "r²SCAN+rVV10 elastic constants in VASP, with no result: 816 s on 16 vCPUs (Intel Xeon)."]}